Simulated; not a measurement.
{"material": "amorphous SiO₂/largely crystalline HfO₂ with an oxide layer of 50% Ba and 50% Ta", "family": "dipole layers between amorphous silica and largely crystalline hafnia", "design": {"dopant": "Ta", "codopant": "Ba", "share": 50}, "added_cations_1e14_per_cm2": {"Ba": 3.63, "Ta": 3.63}, "method": "Learned potentials made this structure. NEP89 quenched the two films, and PET-MAD relaxed them, and then, with every mass set to 25 u, melted the middle of the stack at 5000 K, held it at 3200 K for 4.5 ps, cooled it to 1400 K in 9 ps and then to 100 K, and relaxed it. r²SCAN at 500 eV (PAW, Γ point, dipole correction) then relaxed it for up to 12 steps, towards 0.12 eV/Å. Atoms tagged 0 stayed where the potentials put them, and those tagged 2 moved as one body. The undoped stacks' and crystalline oxides' values were calculated beforehand in the DFT code, with the same PAW files. A threshold shift is the vacuum step of a blank, which is the same stack with a layer of HfO₂, less this stack's.", "check_against_measurements": "This method missed its check: for six elements, differences between mean shifts were 0.32 V off, where 0.25 was allowed and predicting no change gives 0.44. That supports a large change's direction, and not its size. The other quantities are unchecked. No measured shift was compared for Ba.", "limits": "There is no silicon channel, gate metal or fixed charge, and the layer was put at the interface by hand. The potentials have no explicit long-range electrostatics. PET-MAD's energies favour large dipoles more than r²SCAN's do, so it probably exaggerates differences between layers. The slab's free faces can set its gap. The melt's height is fixed by an assumed volume for each oxide, which the added thickness mostly repeats.", "note": "This is one small glass. Its step scatters from glass to glass by 0.6 to 1.2 V, depending on the layer, so only the mean of many is a prediction. A state's shares are as the DFT code divides it among the atoms, and another division would give other shares.", "zero_of_the_shifts": "The blank only adds HfO₂ to HfO₂, which should shift nothing, yet its vacuum step lies 0.26 ± 0.05 V from that of the stack with no layer, for an unknown cause. So the zero of these shifts is unsure by about that much, and those from the blank were mostly more negative than the measured ones.", "threshold_shift_of_all_cells_V": {"mean": -0.731, "standard_error": 0.082, "cells": 128, "mean_from_the_stack_with_no_layer": -0.466}, "r2SCAN": {"vacuum_step_hafnia_less_silica_eV": -0.266, "slab_gap_eV": 4.113, "highest_filled_state_shares": {"O": 0.94, "Si": 0.0, "Hf": 0.05, "Ba": 0.01, "Ta": 0.0}, "lowest_empty_state_shares": {"O": 0.45, "Si": 0.04, "Hf": 0.1, "Ba": 0.03, "Ta": 0.38}, "threshold_shift_V": -1.162, "largest_force_left_eV_per_angstrom": 0.104, "dopants": {"Ba": {"effective_coordination_number": 5.12, "oxygen_bond_angstrom": 2.667, "share_of_its_oxygens_on_Si": 0.19, "share_of_its_oxygens_on_Hf": 0.57}, "Ta": {"effective_coordination_number": 4.84, "oxygen_bond_angstrom": 1.932, "share_of_its_oxygens_on_Si": 0.11, "share_of_its_oxygens_on_Hf": 0.56}}, "Si_O_Si_bridges": 46, "oxygens_on_one_Si": 4, "O_O_bonds": 0}, "structure_from_the_learned_potentials": {"cell_angstrom": [10.5, 10.5, 30.0], "elements": "O Si Si Si O O O Si O O O Si Si O Si O Si Si Si O Si O O Si O O O Si Si O O O O O Si O O Si O O Si O O O O Si O O Si O O O O Si O Si O O O Si Si O O Si O O O O O O O O O O O O O O O Hf O O O Hf O O O Hf O O Hf O Hf O O O O Hf O O O Hf O O Hf O O Hf Hf Hf O O O Hf O Hf O O O O O Hf Hf Hf Hf O O O Hf Hf O O Hf O O O Hf Hf Hf O Hf O O O Ba O O O O Ba O O Ba O Ta Ta O O Ta O O Ta Ba O O O", "tags": "0011110000011011100100011010011000111010011111001101010011111000110111101221211111121212122121112112222112212112212122121212211112221222112122211111111111111111111111", "positions_angstrom": [[3.377, 3.662, 6.077], [4.443, 4.417, 7.06], [7.12, 6.537, 9.29], [3.847, 1.039, 12.469], [7.695, 7.155, 12.829], [1.372, 6.475, 11.833], [4.053, 10.207, 8.525], [3.452, 9.07, 7.522], [10.32, 10.194, 5.89], [0.429, 7.787, 7.173], [9.6, 4.135, 7.388], [3.612, 8.798, 12.041], [4.852, 10.313, 9.928], [0.727, 4.237, 5.433], [5.455, 3.245, 14.101], [4.186, 0.955, 10.875], [0.832, 7.927, 11.374], [1.226, 7.245, 8.522], [0.24, 4.218, 8.507], [2.449, 5.553, 13.923], [5.361, 7.169, 7.005], [0.87, 9.965, 8.345], [9.397, 2.346, 5.399], [8.32, 8.053, 11.707], [0.712, 1.197, 10.273], [4.699, 8.564, 6.618], [8.36, 1.67, 10.985], [9.644, 3.925, 5.801], [10.428, 0.563, 9.02], [2.029, 8.997, 11.663], [9.072, 10.29, 9.473], [4.219, 6.012, 6.938], [7.773, 5.666, 8.032], [6.551, 6.678, 6.013], [1.414, 2.203, 11.341], [5.324, 3.378, 10.776], [9.947, 3.712, 9.819], [0.819, 9.331, 6.845], [4.909, 1.958, 13.251], [2.749, 7.837, 8.36], [1.814, 3.294, 6.279], [8.114, 7.507, 10.142], [2.291, 1.551, 12.54], [3.953, 10.027, 13.065], [5.961, 4.431, 13.045], [2.83, 6.038, 12.435], [6.019, 4.172, 6.668], [0.948, 5.666, 8.618], [7.871, 0.192, 10.461], [6.425, 0.192, 9.729], [9.992, 1.498, 7.767], [9.93, 8.313, 12.058], [1.41, 1.772, 5.869], [3.86, 3.921, 10.216], [2.364, 9.515, 6.394], [7.235, 5.285, 6.523], [3.808, 7.331, 12.63], [2.456, 3.109, 10.488], [0.53, 7.865, 9.815], [9.22, 3.048, 11.103], [6.425, 4.375, 11.473], [4.112, 3.984, 8.585], [5.928, 7.349, 8.533], [10.37, 1.303, 6.185], [6.438, 5.607, 10.44], [0.047, 2.854, 12.074], [1.483, 3.366, 7.877], [7.795, 9.655, 11.715], [4.616, 8.938, 10.764], [8.052, 4.024, 11.677], [3.57, 5.18, 11.244], [8.346, 4.826, 5.406], [8.678, 6.188, 17.145], [3.438, 5.312, 22.783], [10.437, 0.061, 22.78], [6.75, 2.857, 15.001], [6.936, 7.839, 22.593], [8.767, 3.961, 20.614], [3.467, 6.644, 19.079], [3.343, 8.018, 20.541], [5.219, 6.697, 20.976], [1.729, 9.072, 20.053], [5.094, 2.449, 17.178], [10.438, 3.838, 24.169], [8.765, 9.234, 20.66], [8.686, 2.544, 24.54], [5.295, 3.94, 20.594], [1.687, 1.175, 23.063], [4.629, 9.755, 17.527], [5.186, 7.797, 24.548], [3.438, 3.836, 24.166], [4.213, 3.761, 14.982], [5.189, 1.174, 23.063], [0.021, 6.623, 18.904], [5.239, 1.449, 20.978], [6.86, 6.612, 19.022], [3.436, 2.585, 22.579], [7.175, 2.576, 17.058], [1.686, 3.975, 20.629], [1.691, 4.984, 24.6], [3.437, 0.058, 22.777], [8.687, 6.43, 23.08], [1.686, 2.544, 24.534], [6.888, 1.501, 18.97], [1.731, 5.376, 19.198], [8.688, 10.241, 24.597], [10.438, 5.314, 22.787], [6.95, 8.068, 20.459], [10.436, 9.094, 24.175], [8.615, 0.099, 19.04], [8.686, 6.686, 20.815], [5.187, 2.543, 24.535], [10.43, 2.589, 22.582], [8.706, 5.424, 19.125], [5.188, 4.983, 24.598], [10.467, 8.115, 20.35], [10.428, 7.841, 22.594], [8.684, 7.798, 24.555], [10.324, 1.492, 18.695], [6.936, 2.587, 22.58], [2.021, 2.839, 16.893], [8.687, 1.177, 23.065], [7.003, 2.834, 20.502], [5.189, 6.426, 23.076], [6.939, 3.836, 24.168], [6.992, 9.388, 18.869], [5.012, 9.178, 20.445], [0.268, 1.121, 15.909], [5.229, 0.197, 19.104], [3.437, 9.092, 24.172], [6.939, 5.312, 22.785], [1.688, 10.239, 24.594], [0.015, 2.73, 20.457], [5.186, 10.239, 24.594], [1.684, 7.798, 24.547], [8.689, 4.985, 24.601], [5.174, 5.425, 19.27], [3.396, 2.59, 20.472], [6.937, 9.092, 24.174], [1.627, 1.512, 20.992], [1.687, 6.427, 23.077], [6.938, 0.059, 22.78], [3.435, 7.837, 22.592], [8.73, 1.396, 20.821], [8.64, 5.364, 14.34], [9.852, 9.058, 18.364], [3.486, 1.197, 19.093], [0.108, 6.664, 15.221], [3.454, 4.036, 18.886], [2.2, 10.264, 17.343], [9.084, 3.375, 16.401], [3.531, 7.684, 15.476], [5.914, 7.913, 16.55], [8.705, 8.631, 15.82], [9.855, 7.656, 16.866], [3.81, 3.775, 16.875], [0.042, 4.075, 18.674], [2.268, 5.354, 16.977], [2.081, 6.619, 15.601], [7.178, 4.017, 18.614], [8.137, 0.86, 16.989], [0.131, 2.52, 17.083], [8.846, 0.282, 14.561], [1.634, 6.645, 20.935], [5.01, 5.241, 17.195], [1.298, 7.969, 16.846]]}, "structure_after_r2SCAN": {"cell_angstrom": [10.5, 10.5, 30.0], "elements": "O Si Si Si O O O Si O O O Si Si O Si O Si Si Si O Si O O Si O O O Si Si O O O O O Si O O Si O O Si O O O O Si O O Si O O O O Si O Si O O O Si Si O O Si O O O O O O O O O O O O O O O Hf O O O Hf O O O Hf O O Hf O Hf O O O O Hf O O O Hf O O Hf O O Hf Hf Hf O O O Hf O Hf O O O O O Hf Hf Hf Hf O O O Hf Hf O O Hf O O O Hf Hf Hf O Hf O O O Ba O O O O Ba O O Ba O Ta Ta O O Ta O O Ta Ba O O O", "tags": "0011110000011011100100011010011000111010011111001101010011111000110111101221211111121212122121112112222112212112212122121212211112221222112122211111111111111111111111", "positions_angstrom": [[3.377, 3.662, 6.077], [4.443, 4.417, 7.06], [7.118, 6.529, 9.285], [3.884, 0.996, 12.452], [7.73, 7.086, 12.821], [1.382, 6.443, 11.756], [4.053, 10.207, 8.525], [3.452, 9.07, 7.522], [10.32, 10.194, 5.89], [0.429, 7.787, 7.173], [9.6, 4.135, 7.388], [3.602, 8.764, 12.009], [4.86, 10.288, 9.922], [0.727, 4.237, 5.433], [5.578, 3.151, 14.003], [4.179, 0.924, 10.851], [0.834, 7.904, 11.354], [1.226, 7.245, 8.522], [0.24, 4.218, 8.507], [2.546, 5.292, 13.717], [5.361, 7.169, 7.005], [0.87, 9.965, 8.345], [9.397, 2.346, 5.399], [8.327, 7.999, 11.704], [0.728, 1.178, 10.274], [4.699, 8.564, 6.618], [8.381, 1.624, 10.993], [9.644, 3.925, 5.801], [10.428, 0.563, 9.02], [2.014, 8.984, 11.65], [9.077, 10.278, 9.458], [4.219, 6.012, 6.938], [7.773, 5.666, 8.032], [6.551, 6.678, 6.013], [1.443, 2.18, 11.35], [5.347, 3.335, 10.731], [9.969, 3.675, 9.808], [0.819, 9.331, 6.845], [5.032, 1.859, 13.159], [2.749, 7.837, 8.36], [1.814, 3.294, 6.279], [8.128, 7.48, 10.129], [2.334, 1.532, 12.54], [3.955, 9.979, 13.038], [5.989, 4.392, 12.979], [2.849, 5.97, 12.312], [6.019, 4.172, 6.668], [0.948, 5.666, 8.618], [7.879, 0.153, 10.459], [6.434, 0.157, 9.726], [9.992, 1.498, 7.767], [9.938, 8.293, 12.052], [1.41, 1.772, 5.869], [3.885, 3.885, 10.192], [2.364, 9.515, 6.394], [7.235, 5.285, 6.523], [3.776, 7.285, 12.557], [2.481, 3.084, 10.497], [0.51, 7.873, 9.796], [9.24, 3.003, 11.088], [6.446, 4.341, 11.422], [4.112, 3.984, 8.585], [5.928, 7.349, 8.533], [10.37, 1.303, 6.185], [6.438, 5.582, 10.407], [0.065, 2.821, 12.064], [1.483, 3.366, 7.877], [7.804, 9.602, 11.698], [4.611, 8.909, 10.736], [8.072, 3.995, 11.609], [3.606, 5.215, 11.079], [8.346, 4.826, 5.406], [8.929, 5.905, 16.967], [3.738, 5.005, 22.57], [10.737, -0.246, 22.567], [6.931, 2.796, 14.821], [7.237, 7.532, 22.38], [9.056, 3.659, 20.424], [3.759, 6.351, 18.877], [3.65, 7.721, 20.335], [5.502, 6.404, 20.774], [2.022, 8.776, 19.866], [5.354, 2.088, 16.928], [10.738, 3.531, 23.956], [9.049, 8.939, 20.442], [8.986, 2.237, 24.327], [5.609, 3.638, 20.394], [1.987, 0.867, 22.85], [4.795, 9.362, 17.435], [5.487, 7.489, 24.336], [3.738, 3.529, 23.953], [4.314, 3.613, 14.87], [5.489, 0.866, 22.85], [0.316, 6.352, 18.672], [5.544, 1.136, 20.764], [7.146, 6.312, 18.842], [3.736, 2.278, 22.367], [7.425, 2.317, 16.842], [1.95, 3.68, 20.431], [1.991, 4.677, 24.387], [3.737, -0.249, 22.564], [8.987, 6.123, 22.867], [1.987, 2.237, 24.321], [7.171, 1.201, 18.737], [2.011, 5.088, 19.011], [8.988, 9.934, 24.384], [10.738, 5.007, 22.574], [7.24, 7.774, 20.258], [10.736, 8.786, 23.963], [8.892, -0.2, 18.832], [9.003, 6.39, 20.603], [5.488, 2.236, 24.322], [10.73, 2.282, 22.369], [9.004, 5.115, 18.933], [5.488, 4.676, 24.386], [10.76, 7.819, 20.16], [10.728, 7.533, 22.381], [8.985, 7.49, 24.342], [10.565, 1.207, 18.464], [7.236, 2.28, 22.368], [2.277, 2.511, 16.759], [8.987, 0.87, 22.853], [7.296, 2.514, 20.293], [5.49, 6.118, 22.864], [7.239, 3.529, 23.955], [7.272, 9.091, 18.653], [5.318, 8.88, 20.27], [0.532, 0.848, 15.685], [5.512, -0.115, 18.907], [3.738, 8.785, 23.959], [7.24, 5.005, 22.572], [1.989, 9.932, 24.381], [0.298, 2.428, 20.25], [5.486, 9.932, 24.382], [1.985, 7.49, 24.334], [8.989, 4.678, 24.388], [5.463, 5.132, 19.095], [3.681, 2.298, 20.285], [7.238, 8.784, 23.962], [1.914, 1.207, 20.761], [1.988, 6.119, 22.864], [7.238, -0.248, 22.567], [3.735, 7.53, 22.379], [9.018, 1.084, 20.6], [8.748, 5.151, 14.298], [10.171, 8.793, 18.158], [3.803, 0.957, 18.882], [0.348, 6.31, 15.09], [3.738, 3.756, 18.74], [2.344, 10.008, 17.354], [9.342, 3.116, 16.157], [3.879, 7.237, 15.294], [6.164, 7.593, 16.409], [8.985, 8.329, 15.65], [10.14, 7.348, 16.675], [4.061, 3.431, 16.77], [0.305, 3.791, 18.468], [2.525, 5.03, 16.833], [2.362, 6.299, 15.468], [7.493, 3.707, 18.408], [8.383, 0.607, 16.724], [0.372, 2.24, 16.856], [9.121, -0.053, 14.367], [1.925, 6.353, 20.72], [5.313, 4.879, 17.044], [1.592, 7.717, 16.585]]}, "run_times": ["melt and quench of 2 cells with the learned potential PET-MAD, 64 runs (166 atoms): 1,967 to 9,373 s each on 4 vCPUs (AMD EPYC, Intel Xeon).", "r²SCAN relaxation, 128 runs (166 atoms): 128 to 1,095 s each on 16 vCPUs (AMD EPYC, Intel Xeon).", "HSE06 single point, 4 runs (166 atoms): 546 to 1,048 s each on 16 vCPUs (AMD EPYC, Intel Xeon)."]}